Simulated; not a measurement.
{"formula": "C10H14N4S2", "space_group": "P2_1/c", "property": "band gap", "method": {"name": "HSE06, without phonons or spin–orbit coupling, but for the values that name the coupling", "program": "dft", "known_error": "In our tests on crystals of molecules or rare-gas atoms, HSE06's gap was 2 to 4.6 eV narrower than our G₀W₀'s and 3.8 narrower than one measured band gap, though 0.3 above one edge of absorption."}, "notes": ["HSE06's band edges were sought on its k-mesh, at points where the ground state's bands lie at or near their edges, and where its own levels pointed to a narrower gap. So a place that symmetry doesn't fix is usually taken from those bands, and is only rough.", "Coordinates of k are in the reciprocal axes of the conventional cell."], "values": {"band_gap_eV": 4.27, "gap_type": "indirect", "valence_top_at": "Γ", "conduction_bottom_at": "zone-boundary point k = (0.5, 0, 0)", "least_direct_gap_eV": 4.45, "least_direct_gap_at": "near k = (0.03, 0, 0.06)", "band_gap_with_spin_orbit_eV": 4.27}, "structure": {"cell": {"a": 4.529, "b": 19.236, "c": 6.895, "beta": 105.05}, "sites": [["C", "4e", 0.0407, 0.1197, 0.3996], ["C", "4e", 0.1727, 0.6238, 0.4341], ["C", "4e", 0.1891, 0.5725, 0.143], ["C", "4e", 0.2546, 0.2067, 0.2011], ["C", "4e", 0.4354, 0.0314, 0.0426], ["H", "4e", 0.1451, 0.2568, 0.2091], ["H", "4e", 0.1975, 0.1337, 0.5407], ["H", "4e", 0.273, 0.5382, 0.0461], ["H", "4e", 0.3111, 0.2017, 0.0575], ["H", "4e", 0.2888, 0.0621, 0.9217], ["H", "4e", 0.3032, 0.0141, 0.1455], ["H", "4e", 0.4615, 0.203, 0.3238], ["N", "4e", 0.05, 0.1506, 0.2205], ["N", "4e", 0.3198, 0.5755, 0.3473], ["S", "4e", 0.247, 0.6438, 0.6794]], "relaxed_in": "r²SCAN+rVV10", "starting_structure": "a measured one from the Crystallography Open Database"}, "ground_state": {"method": "r²SCAN+rVV10", "program": "dft", "energy_above_hull_meV_per_atom": 176, "band_gap_eV": 3.52, "magnetic_order": "none"}, "notes_on_the_results": {"notes": ["Spin–orbit coupling doesn't change the gap in r²SCAN on this structure, and so is taken not to change HSE06's.", "The remaining notes are on the crystal's structure and ground state.", "Its volume ends 6% smaller than in the measured structure from which it began. The calculation leaves out thermal and zero-point expansion."]}, "run_times": {"this_property": ["HSE06 single point with band energies (60 atoms, 12 k-points, bands at 8 k-points): 27 s on 16 vCPUs (Intel Xeon).", "r²SCAN single point, 2 runs (60 atoms): 13 s (20 k-points) and 26 s (88 k-points) on 16 vCPUs (Intel Xeon).", "r²SCAN single point with band energies, 3 runs (60 atoms, 20 k-points): from 15 s (bands at 21 k-points) to 36 s (bands at 61 k-points) on 16 vCPUs (Intel Xeon), summing to 75 s.", "r²SCAN+SOC single point with band energies (60 atoms, 20 k-points, with a search for the band edges over many further k-points): 38 s on 16 vCPUs (Intel Xeon).", "Together these used 48 vCPU-minutes.", "Of these, the runs added for a study of the band edges with spin–orbit coupling (methods run: r²SCAN, r²SCAN+SOC) used 41 vCPU-minutes.", "A calculation may also rest on runs that weren't added for it."]}}